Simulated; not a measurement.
{"film": "Mo", "face": "Mo(321)", "precursor": "MoO2Br2", "co_reactants": ["SiH4"], "about": "A calculated cycle of thermal atomic layer deposition (ALD), in growth on one face of the film itself, so it says nothing of nucleation on another material. Its values are calculated, and use a measurement only where they say so. The precursor and the process may never have been tried, and volatility wasn't calculated. * marks an adsorbed species, (g) a gas and (s) a solid. Formulas show which atoms are joined, and no multiple bonds.", "caveat": "In rev-vdW-DF2's tests of this slab with Cl, CO and an adatom, a finer k-mesh than the energies' moved an energy of adsorption by up to 0.02 eV (0.9%), a wider cell (where the site was the same) by 0.010 eV (0.5%), and more held layers by 0.007 eV (0.4%), where the percentages are of those energies' mean size.", "series": ["Thermal ALD on Mo(321) with SiH4, in which the metal's precursor changes", "Thermal ALD on Mo(321) from MoO2Br2, in which the co-reactant changes", "Thermal ALD from MoO2Br2 and SiH4, in which the film or its face changes"], "conditions": "MoO2Br2 at 10 Pa for 2 s, then SiH4 at 100 Pa for 10 s, each followed by 5 s in vacuum.", "method": {"slab": "The slab was cut from the crystal at rev-vdW-DF2's lattice (a = 3.149 Å), and is 8.2 Å thick, with its lowest 45% of atoms held. It has narrow (110) terraces, between close-packed steps.", "dft": "Plane-wave PAW DFT in our DFT code. Each adsorbed fragment and each step was calculated alone on a slab about 11 to 14 Å wide. Learned potentials proposed poses and paths, and rev-vdW-DF2 gave the structures and the adsorbates' harmonic vibrations. r²SCAN+rVV10, optB88-vdW and RPBE are single points on those. optB88-vdW is close kin to rev-vdW-DF2, so their agreement shows little. RPBE has no dispersion, and can leave a molecule unbound on those structures, which acts as a false barrier to its landing, so its kinetics means little for bulky precursors.", "network": "The steps were listed by rule: the loss of each ligand, the scissions of small fragments, chosen transfers of H and of ligands, and the ways to volatile products. A step outside that list may be faster. A metal complex or silane that any of our cycles doses is taken only in the pose in which it lands, even where a step makes it on the face. Some have a form that is lower by 0.2 to about 2 eV, so such a step can be far too slow.", "rates": "Harmonic transition-state theory, on the adsorbates' own modes less a saddle's lowest, with those under 50 cm⁻¹ raised to that, and ideal gases with their full entropy. There's no tunnelling, and equivalent paths count once. Diffusion and a molecule's landing in its adsorbed state are assumed to have no barrier. An atom joins or leaves a solid, with no barrier, as a bare adatom. On a flat face a lone one usually lies well above the solid, so the last ligand may leave more easily at a real step or island. A metal atom can also do so with one of the face's O, as at a kink, and in a further run with one halogen. Either can give etching, which may or may not be real. Where DFT's layers of a compound film's own elements, or of Al or Zn, gather into islands, atoms also pass straight between those and the solids, which can speed etching as well as growth, though a step's values are a lone adatom's. Other atoms first have to leave theirs.", "simulation": "Our own mean-field rate equations, with 15 sites a nm² and nothing fitted to measurements, ran from the clean face for up to 100 cycles. Residues can go on building up for thousands, so even a growth that isn't marked as still changing may later fall, or stop. By-products never return, one with a metal, Si or B but no C or H leaves no faster than its vapour pressure in that functional allows (where it isn't also a reactant, and the calculated solids and 100 Pa of O2 can make it up; RPBE's is often many powers of ten above the others', and can give false etching), and the face keeps its structure. In a cycle, residues stay on top and block the face, and a solid that their chemical potentials favour is only noted. The precursor was also run by itself, on the steps that all its cycles on this face share, and once more with its metal's carbides, nitrides, oxides and phosphides free to grow and one atomic layer of the film within reach. Any carbon of its own can also become graphite, with no barrier, in a third such run, and in no other. In those three its own O, and its N except on a nitride, are crowded as its other fragments are. No other solid has a surface of its own, so the model can miss the growth of an oxide that ends a real window. The cycles ended sooner only where they repeated exactly, or were very slow to integrate. Any others are marked as still changing if their deposit varied by over 5% plus 0.005 atoms a nm² in the last 30, unless they swing. A swing's mean can depend on the time steps. Si or B that nothing takes up stays adsorbed, so its dose limits itself by assumption. Bare foreign adatoms that are under 1e-20 a site name no solid, unless the face also holds islands of them, or bare carbon chains.", "crowding": "A fragment's binding weakens as in DFT's layers of it, or of one with the same two or more atoms other than H, and steeply beyond the densest, which a small cell can make too sharp for a large ligand. Any other, and NH3, is raised by the layer's spreading pressure times its van der Waals footprint, and if it's volatile by at most its binding. Any attraction in DFT's layers is left out, unless single atoms gather into islands. A gas with a calculated vapour pressure counts as volatile above 1e-4 Pa, a sharp switch that can itself start or stop the growth. Only this cycle's own layers lend their curves, so another cycle on this face may crowd the same fragment differently. A molecule that may lie on top of the layer takes almost no room, so one that evaporates slowly can pile up past a layer. A metal complex's saddle is raised as its reactants are, and any other by the mean of its two sides. There are no hydrogen bonds between unlike species, so NH3 and H2O are hindered too much. In 5678 of our rev-vdW-DF2 calculations of a fragment or a saddle in a layer of another, made after this rule was chosen, the mean rise was 0.52 eV, and 0.80 eV by this rule, whose mean error was 0.50 eV (77% of the rises' mean size). 40% of those layers were of O, CO, Cl or F, and 75% on pure metals. A full layer can jam, since a step's products need their whole size in it, which can give a false lack of growth. Growth can be very sensitive to those sizes: making one residue 7% smaller cut one cycle's a hundredfold, and giving fragments that differ only in H their own sizes, in place of one, moved some onsets by over 200 K, in several functionals alike. The model also assumes that H crowds only H, that bare metal atoms crowd only each other, that a co-reactant's own O, N, halogen, Si, B, Al or Zn species crowd only each other (but for O beside a halide or oxide precursor), and that all the rest crowd each other. In DFT's layers those groups do crowd each other. The assumption stands in for a real layer's defects and for reactions on top of it, so the groups' amounts can add up to more than a real face holds. One further run has a single group."}, "checks_against_measurements": ["This model missed our pass mark against published processes (70% of each outcome right, and temperatures within 50 K, better than guessing their median and 75% in order). So did an earlier version, whose cases guided its changes. It ran at its own doses, on flat faces, and is fitted to no case, but wasn't built blind to any. Growth counted, self-limited or not, at any temperature that the paper tried, unless one foreign solid stayed favoured. The figures are rev-vdW-DF2's. Its new cases are too few for a pass. Of 6 processes that grew the metal, it grew it in 3, but all of those are just old cases with one more dose. In 6 that grew an oxide or a nitride, it grew no metal, but nothing else either. For 7 precursors, its temperatures of decomposition were a mean 219 K from the published ones (42% of the absolute temperature; +162 K with its sign), or 120 K (23%; +40 K) if their carbon can become graphite, against 85 K for guessing their median. Many of the published ones are only upper bounds, and one is disputed. On the old cases, which are no test of the changes, it grew the metal in 19 of the 24 that did (RPBE in 4, and rev-vdW-DF2 in 2 if every adsorbate crowds every other), and wrongly in 3 of the 11 that didn't. It was off by 78 K (16%; +58 K) in 18 lowest reported temperatures of growth, against 47 K for guessing, and by 267 K (50%; +255 K) in 8 of decomposition, or 126 K (24%; +37 K) with graphite, against 86 K. Temperatures outside 50 to 650 °C count as those ends, and without graphite 9 of the 15 precursors didn't decompose below 650 °C. Most of the processes that grew the metal burn the ligands of Ru, Rh or Ir, and none confirms the model's growth from a chloride, or of a silicide or an aluminide.", "Against the tabulated enthalpies of 26 whole reactions of 12 precursors (halides, carbonyls and RuO₄), for each molecule of precursor, the mean absolute error was 1.57 eV (47% of the mean size) in rev-vdW-DF2, 1.59 (47%) in r²SCAN+rVV10, 1.94 (57%) in optB88-vdW and 1.76 (52%) in RPBE. Every one was too far uphill in every method, so the methods' spread doesn't show this error. VASP repeated three of them in all but RPBE, and was a further 0.05 to 0.36 eV uphill (2% to 13% of the error). In rev-vdW-DF2, 93 differences between them of over 0.3 eV (5.1 on average) were 15% off, and 95% had the right sign. So rev-vdW-DF2 missed our pass mark (0.5 eV and 15%). For 3 that burn two precursors' ligands, the mean absolute error was 5.53 eV (8.9% of the mean size) in rev-vdW-DF2, 4.46 (7.1%) in r²SCAN+rVV10, 5.67 (9.1%) in optB88-vdW and 4.88 (7.8%) in RPBE. So rev-vdW-DF2 missed our pass mark (the same).", "Against 15 barriers of small molecules on Ru, Rh, Ir and NiAl, derived from measurements (three are those of functionals that match molecular beams, one of them RPBE), the mean absolute error was 0.41 eV (46% of the mean size) in rev-vdW-DF2, 0.50 (55%) in r²SCAN+rVV10, 0.35 (39%) in optB88-vdW and 0.16 (18%) in RPBE. On average rev-vdW-DF2 put the 7 from the gas 0.56 eV (77%) too low, the 5 splittings on the surface 0.29 eV (31%) too low and the 3 recombinations 0.28 eV (22%) too high. In rev-vdW-DF2, 29 differences between them of over 0.2 eV (0.87 on average) were 58% off, and 86% had the right sign. So rev-vdW-DF2 missed our pass mark (0.2 eV and 25%, with differences under 50% off and 85% right in sign). RPBE met it. Trends between faces are barely tested. No measured case had a halogen, a precursor or a large ligand, or was on Mo or a silicide.", "Against 9 binding energies of H, O and small molecules on Ru, Rh and Ir, derived from measurements, the mean absolute error was 0.33 eV (29% of the mean size) in rev-vdW-DF2, 0.49 (43%) in r²SCAN+rVV10, 0.33 (29%) in optB88-vdW and 0.29 (25%) in RPBE. In rev-vdW-DF2, all of them were too strong. RPBE's error is mostly that of NH₃ and two alkanes, which it binds too weakly or not at all. In rev-vdW-DF2, 7 differences between them of over 0.2 eV (0.61 on average) were 25% off, and 100% had the right sign. So rev-vdW-DF2 missed our pass mark (0.2 eV and 25%, with differences under 50% off and 85% right in sign). Trends between faces are barely tested. No measured case had a halogen, a precursor or a large ligand, or was on Mo or a compound."], "this_network": {"fragments": 46, "steps": {"with a saddle": 42, "with no saddle on their lowest proposed path": 9, "with an estimated top": 10, "dropped, since a fragment of theirs falls apart by itself": 11}, "layers": 7}, "how_steps_are_given": "Each functional's list is the reaction energy and the barrier (electronic, in eV), and log10 of the rate constant per second at 200, 300 and 400 °C. All are for the bare face, and count from reactants that lie apart, so crowding changes them. A rate is the constant times each reactant's coverage, and a landing's is for one site at its dose's pressure. The bonds and the prefactor are rev-vdW-DF2's, and the prefactor goes with the electronic barrier at 300 °C. The lists of fastest steps rank only scissions, chosen transfers and desorption, and not additions or most other reverse steps, which may be faster.", "cycle": {"simulation": "rev-vdW-DF2's at 575 °C", "outcome": "self-limited growth, with solid SiO2 favoured", "its last cycle's balance for each Mo atom, to two figures, without traces but with side reactions, which an endless supply of gas can make huge": "1.6 MoO2Br2(g) + 3.3 SiH4(g) → Mo(s) + 0.086 MoOBr2(g) + 0.45 MoO2Br(g) + 1.2 SiBr2(g) + 2.1 SiO(g) + 6.6 H2(g)", "doubt": "For its gases to leave at 575 °C, the model's crowding has to weaken their binding: SiO's by at least 1.5 eV, SiBr2's by at least 3.6 eV and MoO2Br's by at least 3.5 eV. On a real face they may stay, or react in another way.", "route": "One closed route along that cycle's net flows, for one unit of Mo. Others run beside it, so its net reaction needn't be the balance.", "net": {"reaction": "MoO2Br2(g) + 3 SiH4(g) → Mo(s) + SiBr2(g) + 2 SiO(g) + 6 H2(g)", "electronic energy, and free energy at 200, 300 and 400 °C with each gas at 1 bar, in eV": {"rev-vdW-DF2": [3.03, -0.24, -0.86, -1.49], "r²SCAN+rVV10": [4.03, 0.76, 0.14, -0.49], "optB88-vdW": [3.16, -0.11, -0.73, -1.36], "RPBE": [3.46, 0.19, -0.43, -1.07]}, "agreement": "The functionals disagree on the sign at 300 °C, where they differ by up to 1.00 eV, or 185% of its mean size.", "by_other_methods": {"about": "Enthalpy at 298 K, partly from measurement. The gases and the solid's free atoms are in each method, in Gaussians, with rev-vdW-DF2's vibrations. The atoms condense by their elements' measured enthalpies of sublimation (CRC Handbook, 2000), and a compound forms from its elements in rev-vdW-DF2. It has no spin–orbit coupling, whose lowering of a heavy atom would put deposition further downhill. No rate or simulation uses it. Against the tabulated enthalpies of 12 reductions of gaseous halides and oxides by H₂, the mean absolute error was 0.46 eV (20% of the mean size) in ωB97M-V, 0.55 (23%) in ωB97M(2) and 0.35 (15%) in CCSD(T). So ωB97M-V missed our pass mark (0.5 eV and 15%). On the 26 reactions by which the slabs' methods were checked, the mean absolute error was 0.72 eV (21% of the mean size) in ωB97M-V, 0.85 (25%) in ωB97M(2) and 0.32 (9.4%) in CCSD(T). On the 3 that burn ligands, the mean absolute error was 1.68 eV (2.7% of the mean size) in ωB97M-V, 1.68 (2.7%) in ωB97M(2) and 0.32 (2.1%) in CCSD(T) (on the 1 that gave a value). No scored case had Rh or Ir.", "enthalpy_at_25_°C_eV": {"CCSD(T)": 1.99, "ωB97M-V": 1.33, "ωB97M(2)": 2.41}}}, "doses": [{"dose": "MoO2Br2", "sum": "MoO2Br2(g) + Si* → Mo(s) + SiBr2(g) + 2 O*", "steps": [{"step": "MoO2Br2(g) → MoO2Br2*", "rev-vdW-DF2": [-6.47, 0.0, 3.7, 3.6, 3.6], "r²SCAN+rVV10": [-7.16, 0.0, 3.7, 3.6, 3.6], "optB88-vdW": [-6.38, 0.0, 3.7, 3.6, 3.6], "RPBE": [-4.41, 0.0, 3.7, 3.6, 3.6]}, {"step": "MoO2Br2* → MoO2Br* + Br*, with no saddle by assumption", "note": "Many starts of MoO2Br2* fell apart as they relaxed on the learned potential PET-MAD, so the simulation lets it split and rejoin with no saddle, beside any path that has one. DFT didn't test that.", "reaction_energy_eV": {"rev-vdW-DF2": -0.6, "r²SCAN+rVV10": -0.59, "optB88-vdW": -0.62, "RPBE": -0.68}}, {"step": "MoO2Br* → MoO2* + Br*", "rev-vdW-DF2": [-0.84, 0.08, 11.6, 11.8, 11.9], "r²SCAN+rVV10": [-0.95, 0.01, 12.3, 12.4, 12.4], "optB88-vdW": [-0.84, 0.11, 11.3, 11.5, 11.7], "RPBE": [-1.03, 0.1, 11.5, 11.6, 11.8], "bonds_at_the_saddle": "Mo–Br 3.00 Å", "log10_prefactor": 12.5}, {"step": "MoO2* → MoO* + O*", "rev-vdW-DF2": [0.12, 0.96, 3.1, 4.9, 6.2], "r²SCAN+rVV10": [0.07, 0.96, 3.2, 4.9, 6.2], "optB88-vdW": [0.12, 0.91, 3.6, 5.3, 6.5], "RPBE": [0.03, 0.9, 3.7, 5.4, 6.6], "bonds_at_the_saddle": "Mo–O 2.34 Å", "log10_prefactor": 13.3}, {"step": "MoO* → Mo(s) + O*, as at a kink, with no saddle by assumption", "reaction_energy_eV": {"rev-vdW-DF2": -0.34, "r²SCAN+rVV10": -0.37, "optB88-vdW": -0.3, "RPBE": -0.28}}, {"step": "2 Br* + Si* → SiBr2(g)", "note": "No minimum was found for SiBr2*, whose pieces stand for it.", "rev-vdW-DF2": [6.7, 6.7, -53.1, -40.9, -32.3], "r²SCAN+rVV10": [7.51, 7.51, -61.8, -48.0, -38.3], "optB88-vdW": [6.59, 6.59, -52.0, -39.9, -31.5], "RPBE": [5.78, 5.78, -43.3, -32.8, -25.4], "log10_prefactor": 18.1}]}, {"dose": "SiH4", "sum": "3 SiH4(g) + 2 O* → 2 SiO(g) + 6 H2(g) + Si*", "steps": [{"step": "SiH4(g) → SiH2* + 2 H*", "times": "3", "note": "No minimum was found for SiH4*, whose pieces stand for it.", "rev-vdW-DF2": [-3.66, 0.0, 5.2, 5.1, 5.1], "r²SCAN+rVV10": [-4.16, 0.0, 5.2, 5.1, 5.1], "optB88-vdW": [-3.45, 0.0, 5.2, 5.1, 5.1], "RPBE": [-3.06, 0.0, 5.2, 5.1, 5.1]}, {"step": "SiH2* → SiH* + H*", "times": "3", "rev-vdW-DF2": [-0.53, 11.2, 11.5, 11.7], "r²SCAN+rVV10": [-0.58, 0.17, 11.3, 11.6, 11.8], "optB88-vdW": [-0.51, 0.2, 10.9, 11.3, 11.5], "RPBE": [-0.49, 0.23, 10.7, 11.1, 11.4], "bonds_at_the_saddle": "Si–H 1.54 Å", "log10_prefactor": 13.1}, {"step": "SiH* → Si* + H*", "times": "3", "rev-vdW-DF2": [-0.68, 0.03, 12.9, 12.9, 12.9], "r²SCAN+rVV10": [-0.74, 0.04, 12.7, 12.8, 12.8], "optB88-vdW": [-0.7, 0.03, 12.8, 12.9, 12.9], "RPBE": [-0.71, 0.03, 12.9, 12.9, 13.0], "bonds_at_the_saddle": "Si–H 1.81 Å", "log10_prefactor": 13.2}, {"step": "Si* + O* → SiO*", "times": "2", "rev-vdW-DF2": [0.45, 0.86, 3.9, 5.5, 6.6], "r²SCAN+rVV10": [0.49, 1.01, 2.3, 4.2, 5.5], "optB88-vdW": [0.43, 0.85, 4.0, 5.6, 6.7], "RPBE": [0.41, 0.81, 4.4, 5.9, 7.0], "bonds_at_the_saddle": "O–Si 2.39 Å", "log10_prefactor": 13.1}, {"step": "SiO* → SiO(g)", "times": "2", "rev-vdW-DF2": [4.48, 4.48, -30.4, -22.2, -16.5], "r²SCAN+rVV10": [5.09, 5.09, -36.9, -27.6, -21.1], "optB88-vdW": [4.32, 4.32, -28.7, -20.8, -15.3], "RPBE": [3.88, 3.88, -24.0, -16.9, -12.0], "log10_prefactor": 17.2}, {"step": "2 H* → H2*", "times": "6", "rev-vdW-DF2": [1.09, 1.13, 1.6, 3.8, 5.3], "r²SCAN+rVV10": [1.22, 1.23, 0.1, 2.6, 4.3], "optB88-vdW": [1.1, 1.15, 1.4, 3.6, 5.1], "RPBE": [1.1, 1.13, 1.5, 3.7, 5.2], "bonds_at_the_saddle": "H–H 1.11 Å", "log10_prefactor": 13.7}, {"step": "H2* → H2(g)", "times": "6", "rev-vdW-DF2": [0.44, 0.44, 10.3, 11.0, 11.5], "r²SCAN+rVV10": [0.57, 0.57, 8.9, 9.9, 10.5], "optB88-vdW": [0.41, 0.41, 10.6, 11.3, 11.8], "RPBE": [0.27, 0.27, 12.1, 12.5, 12.8], "log10_prefactor": 14.9}]}]}, "competing_reactions": {"fastest_steps_of_each_reactant_and_ligand": {"MoO2Br2*": [{"step": "MoO2Br2* → MoO2Br* + Br*, with no saddle by assumption", "values": "as above"}, {"step": "MoO2Br2* → MoO2Br* + Br*", "note": "Its top isn't a converged saddle, but is held where a learned potential's was.", "rev-vdW-DF2": [-0.6, 0.14, 11.1, 11.3, 11.5], "r²SCAN+rVV10": [-0.59, 0.14, 11.1, 11.3, 11.5], "optB88-vdW": [-0.62, 0.13, 11.1, 11.4, 11.6], "RPBE": [-0.68, 10.7, 11.0, 11.2], "log10_prefactor": 12.5}, {"step": "MoO2Br2* → MoOBr2* + O*", "note": "In DFT further bonds parted beyond its top.", "rev-vdW-DF2": [-0.25, 0.21, 10.7, 11.1, 11.4], "r²SCAN+rVV10": [-0.3, 0.19, 11.0, 11.3, 11.6], "optB88-vdW": [-0.26, 0.22, 10.6, 11.0, 11.3], "RPBE": [-0.27, 0.22, 10.6, 11.0, 11.3], "bonds_at_the_saddle": "Mo–O 2.43 Å", "log10_prefactor": 13.0}, {"step": "MoO2Br2* → MoO2Br2(g)", "rev-vdW-DF2": [6.47, 6.47, -50.0, -38.1, -29.8], "r²SCAN+rVV10": [7.16, 7.16, -57.3, -44.2, -35.0], "optB88-vdW": [6.38, 6.38, -49.1, -37.4, -29.2], "RPBE": [4.41, 4.41, -28.1, -20.1, -14.4], "log10_prefactor": 18.7}]}, "the_precursor_alone": {"about": "One dose and purge of the precursor on the clean face at 400 °C, in rev-vdW-DF2's simulation.", "gases_given_off_less_taken_up_per_nm2": {"MoO2Br2(g)": -11, "MoOBr3(g)": 6.1, "MoBr4(g)": 0.78}, "left_on_each_nm2": {"O*": 15}, "doubt": "For its gases to leave at 400 °C, the model's crowding has to weaken their binding: MoOBr3's by at least 4.1 eV and MoBr4's by at least 4.0 eV. On a real face they may stay, or react in another way.", "one_of_its_routes": "MoO2Br2(g) → 1/3 Mo(s) + 2/3 MoOBr3(g) + 4/3 O*", "steps": [{"step": "MoO2Br2(g) → MoO2Br2*", "values": "as above"}, {"step": "MoO2Br2* → MoOBr2* + O*", "times": "2/3", "values": "as above"}, {"step": "MoO2Br2* → MoO2Br* + Br*, with no saddle by assumption", "times": "1/3", "values": "as above"}, {"step": "MoO2Br* → MoO2* + Br*", "times": "1/3", "values": "as above"}, {"step": "MoOBr2* + Br* → MoOBr3*", "times": "2/3", "note": "Its lowest proposed path had no saddle. Any further barrier is the height of a pose on that path over the lowest one.", "rev-vdW-DF2": [0.57, 0.57, 6.9, 8.1, 8.9], "r²SCAN+rVV10": [0.61, 0.61, 6.4, 7.7, 8.6], "optB88-vdW": [0.6, 0.6, 6.6, 7.8, 8.7], "RPBE": [0.71, 0.71, 5.4, 6.8, 7.8], "log10_prefactor": 13.1}, {"step": "MoOBr3* → MoOBr3(g)", "times": "2/3", "rev-vdW-DF2": [6.83, 6.83, -52.8, -40.3, -31.5], "r²SCAN+rVV10": [7.38, 7.38, -58.7, -45.2, -35.7], "optB88-vdW": [6.71, 6.71, -51.6, -39.3, -30.7], "RPBE": [4.7, 4.7, -30.2, -21.6, -15.6], "log10_prefactor": 19.7}, {"step": "MoO2* → MoO* + O*", "times": "1/3", "values": "as above"}, {"step": "MoO* → Mo(s) + O*, as at a kink, with no saddle by assumption", "times": "1/3", "values": "as above"}]}, "by_thermodynamics": {"about": "Each reactant's most favourable overall reaction by itself or with the film, whatever its rate, among the calculated solids and this network's gases, by rev-vdW-DF2's free energy at 300 °C.", "MoO2Br2": {"reaction": "Mo(s) + MoO2Br2(g) → MoBr2(s) + MoO2(s)", "electronic energy, and free energy at 200, 300 and 400 °C with each gas at 1 bar, in eV": {"rev-vdW-DF2": [-2.51, -1.32, -1.08, -0.85], "r²SCAN+rVV10": [-2.97, -1.77, -1.53, -1.3], "optB88-vdW": [-2.78, -1.59, -1.35, -1.12], "RPBE": [-0.66, 0.54, 0.78, 1.01]}, "agreement": "The functionals disagree on the sign at 300 °C, where they differ by up to 2.31 eV, or 195% of its mean size."}, "SiH4": {"reaction": "3 Mo(s) + SiH4(g) → Mo3Si(s) + 2 H2(g)", "electronic energy, and free energy at 200, 300 and 400 °C with each gas at 1 bar, in eV": {"rev-vdW-DF2": [-1.44, -1.94, -2.03, -2.13], "r²SCAN+rVV10": [-1.55, -2.05, -2.14, -2.23], "optB88-vdW": [-1.19, -1.69, -1.78, -1.88], "RPBE": [-1.24, -1.74, -1.83, -1.93]}, "agreement": "The functionals agree on the sign at 300 °C, where they differ by up to 0.36 eV, or 19% of its mean size."}}, "decomposition_in_the_gas": {"method": "Single points in Gaussian bases in our DFT code, on PBE0-D3(BJ) structures, for the single steps that a search with the learned potential OrbMol-v2 found likeliest. Saddles have transition-state theory's rates, and bonds that break without one a ceiling, from rejoining at every collision. The rates are for 10 Pa of the vapour in 100 Pa of N2, and are forward ones alone, so less is lost where the products rejoin. Surfaces, chains and routes of several steps aren't counted, and can be far faster. Against 5 measured rates of silanes' and aluminium alkyls' eliminations at high pressure, the rates were off by a mean factor of 18.1 in ωB97M-V, 19.8 in PBE0-D3(BJ) and 86.0 in r²SCAN-D4. As free-energy barriers, in ωB97M-V, 8 differences between them of over 0.2 eV (0.68 on average) were 29% off, and 100% had the right sign. So ωB97M-V missed our pass mark (tenfold, with differences under 50% off and 85% right in sign). No transition metal's rate was checked, nor the slowing at low pressure. These rates aren't in the simulation.", "MoO2Br2": {"fastest_at_400_°C": "MoO2Br2 → MoO2Br + Br", "log10 of a ceiling on the calculated channels' forward rate per second at 200, 300 and 400 °C": {"ωB97M-V": [-20.3, -14.4, -10.3], "PBE0-D3(BJ)": [-22.4, -16.1, -11.7], "r²SCAN-D4": [-24.1, -17.5, -12.9], "ωB97M(2)": [-22.9, -16.5, -12.0], "CCSD(T)": [-22.0, -15.8, -11.5]}}, "SiH4": {"fastest_at_400_°C": "SiH4 → SiH2 + H2", "doubts": ["This molecule is one of the check's. At 837 °C and high pressure, ωB97M-V's rate for single molecules is 7.4 times too slow."], "log10 of the calculated channels' forward rate per second at 200, 300 and 400 °C": {"ωB97M-V": [-13.9, -9.4, -6.3], "PBE0-D3(BJ)": [-14.8, -10.2, -6.9], "r²SCAN-D4": [-15.2, -10.5, -7.2], "ωB97M(2)": [-14.9, -10.2, -7.0], "CCSD(T)": [-14.4, -9.8, -6.7]}}}}, "simulated_growth": {"about": "Simulated every 25 °C. Growth is the metal's atoms a nm² in the last cycle, and counts from 0.15. It's unlimited, as in chemical vapour deposition, if it's over 30 or if a dose of the precursor by itself still deposits over a quarter as much after 200 to 1,900 s of it, on the shared steps, which lack any traps or routes that this cycle's add. That deposit may then still be changing, by tenfold or more. What one reactant deposits otherwise is named at about that share, and etching is a net loss of the metal. Such rates assume an endless supply of gas. Self-limited growth needn't be saturated, since the cycle may clear the residues that stop a reactant by itself. A window is where growth is self-limited, the metal's share of the deposit is within 9 at.% of the film's, the precursor doesn't go on depositing with its residues, and no foreign solid is named. One is named only if it's favoured at the end of every dose (in unlimited growth, of the precursor's), among the elements and the incomplete set of compounds, nearly all binary, that were calculated. The face also has to hold over one atom a nm² of each of its foreign elements, even if only in whole ligands, so a solid may be favoured within a window too. Of several, the one that gains most for each of its atoms is named, though another may be more stable. All four functionals put every checked deposition from a halide, a carbonyl or RuO4 too far uphill, by about half of its enthalpy's mean size, so a lack of growth, or etching, may be false even where they agree.", "doubt": "In the model all sites are alike, and each fragment and top has the best place that was found, so on this face every site can act as the step's edge, and the terraces have no paths of their own. MoO3 or SiO leaves as fast as its vapour pressure in the model allows at 550 to 650 °C in rev-vdW-DF2; 550 to 650 °C in optB88-vdW; 425 to 525 °C in RPBE. That rate is an upper bound, and the pressure can be several powers of ten off, so any etching, onset or end of growth there is unsure. In rev-vdW-DF2 at 100 °C the cycles leave over 1.5 units of adsorbed oxide on each nm². It's crowded by its footprint, a rough rule on which the growth can depend strongly. Near or below the simulated amounts of O*, DFT's layers rebuild the face or react, so their saturation is unsure, and a real face may go on reacting.", "rev-vdW-DF2": {"outcomes": {"50 to 550 °C": "no growth of Mo, with solid SiO2 favoured", "575 to 650 °C": "self-limited growth, with solid SiO2 favoured"}, "°C": [100, 150, 200, 250, 300, 350, 400], "Mo in a cycle": [0, 0, 0, 0, 0, 0, 0], "Mo from the precursor alone": [0, 0, 0.011, 0.018, 0, 0, 0], "at_400_°C_where_the_cycles_give_no_growth": {"left_on_each_nm2": {"Si*": 16, "O*": 16}, "most_limiting_step": "The face is still slowly filling with O, of which the doses remove less than they bring."}}, "r²SCAN+rVV10": {"outcomes": {"50 to 650 °C": "no growth of Mo, with solid SiO2 favoured"}, "°C": [100, 150, 200, 250, 300, 350, 400], "Mo in a cycle": [0, 0.0085, 0, 0, 0, 0, 0], "Mo from the precursor alone": [0, 0, 0.01, 0.029, 0.0095, 0, 0], "at_400_°C_where_the_cycles_give_no_growth": {"left_on_each_nm2": {"O*": 17, "Si*": 16}}}, "optB88-vdW": {"outcomes": {"50 to 575 °C": "no growth of Mo, with solid SiO2 favoured", "600 to 650 °C": "self-limited growth, with solid SiO2 favoured"}, "°C": [100, 150, 200, 250, 300, 350, 400], "Mo in a cycle": [0, 0, 0, 0, 0, 0, 0], "Mo from the precursor alone": [0, 0, 0.011, 0.023, 0, 0, 0], "at_400_°C_where_the_cycles_give_no_growth": {"left_on_each_nm2": {"O*": 18, "Si*": 16}}}, "RPBE": {"outcomes": {"50 to 425 °C": "no growth of Mo, with solid SiO2 favoured", "450 to 500 °C": "self-limited growth, with solid SiO2 favoured", "525 to 600 °C": "self-limited growth", "625 to 650 °C": "etching"}, "°C": [100, 150, 200, 250, 300, 350, 400], "Mo in a cycle": [0, 0, 0, 0, 0, 0, 0.018], "Mo from the precursor alone": [-0.0067, 0, 0, 0, 0, 0, -0.025], "at_400_°C_where_the_cycles_give_no_growth": {"left_on_each_nm2": {"Si*": 16, "MoO3*": 3.4, "O*": 2.8}, "most_limiting_step": "SiO* → SiO(g), in the dose and purge of SiH4. Its barrier on the bare face is 3.88 eV. Made ten times faster both ways, it raises the growth a few cycles later from 0.018 to 0.21, the most of 11 tried that pile up no residue. Over the last 20 of 200 more cycles the mean growth is 0.21 with that haste, and 0.018 without. The gas's vapour pressure may be what limits it."}}, "rev-vdW-DF2, if every adsorbate crowds every other": {"50 °C": "no growth of Mo, with solid MoBr2 favoured", "75 °C": "no growth of Mo, with solid MoO2 favoured", "100 to 300 °C": "no growth of Mo, with solid SiO2 favoured", "325 to 550 °C": "no growth of Mo, with solid MoO2 favoured", "575 to 650 °C": "self-limited growth, with solid MoO2 favoured"}, "rev-vdW-DF2, if a metal atom can join or leave the film with one halogen, as at a kink": {"50 to 550 °C": "no growth of Mo, with solid SiO2 favoured", "575 to 650 °C": "self-limited growth, with solid SiO2 favoured"}}, "one_simulated_cycle": {"about": "Cycle 16 of rev-vdW-DF2's simulation at 575 °C, on each nm². Only the largest amounts are given.", "doses": [{"dose": "MoO2Br2", "gases_given_off_less_taken_up": {"MoO2Br2(g)": -0.35, "SiBr2(g)": 0.28, "SiO(g)": 0.15, "MoO2Br(g)": 0.1, "MoOBr2(g)": 0.02}, "left_after_its_purge": {"O*": 16, "Si*": 16, "SiO*": 0.23}}, {"dose": "SiH4", "gases_given_off_less_taken_up": {"H2(g)": 1.5, "SiH4(g)": -0.76, "SiO(g)": 0.32}, "left_after_its_purge": {"Si*": 16, "O*": 16}}]}, "simulated_window_up_to_400_°C": {"rev-vdW-DF2": "none", "r²SCAN+rVV10": "none", "optB88-vdW": "none", "RPBE": "none", "agreement": "No functional has one.", "rev-vdW-DF2, if every adsorbate crowds every other": "none", "rev-vdW-DF2, if a metal atom can join or leave the film with one halogen, as at a kink": "none"}}